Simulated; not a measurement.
{"formula": "Cu2MgSe2", "space_group": "Pnnm", "property": "band gap under pressure", "method": {"name": "r²SCAN, from cells of slightly less and more volume with the shape and atoms relaxed, at 0 K", "program": "dft", "known_error": "In our tests of r²SCAN on nine mostly stiff crystals without moments, the gap's dE/d ln V was on average 1.0 eV from the measured one and its dE/dP 7 meV per GPa, though a soft crystal's error per GPa can be many times that."}, "notes": ["The remaining notes are on the crystal's structure and ground state.", "r²SCAN puts Cu's and Ag's filled d levels too high, so such a compound's gap is typically 0.6 to 1.1 eV too narrow, and can close."], "values": {"gap_slope_with_pressure_meV_per_GPa": 60.9, "gap_slope_with_log_volume_eV": -4.63, "least_direct_gap_slope_with_log_volume_eV": -4.63, "hydrostatic_bulk_modulus_GPa": 76.1}, "structure": {"cell": {"a": 6.532, "b": 7.006, "c": 3.952}, "sites": [["Cu", "4g", 0.1183, 0.363, 0], ["Mg", "2a", 0, 0, 0], ["Se", "4g", 0.2654, 0.6831, 0]], "relaxed_in": "r²SCAN", "starting_structure": "a calculated one from the Alexandria database"}, "ground_state": {"method": "r²SCAN", "program": "dft", "energy_above_hull_meV_per_atom": 79, "band_gap_eV": 0.54, "magnetic_order": "none"}, "notes_on_the_results": {"notes": ["With 2% less and more volume (steps of 0.02 in ln V), and the shape and atoms relaxed, the pressure changes by +1.59 and −1.45 GPa, which is a bulk modulus of 76.1 GPa. Each 1% of volume changes a by 0.41%, b by 0.20% and c by 0.39%.", "The r²SCAN gap changes by +94 meV when squeezed and by −91 meV when stretched, so dE/d ln V is −4.63 eV and dE/dP is 60.9 meV per GPa.", "The gap stays direct, so the least direct gap has nearly the same slope."]}, "run_times": {"this_property": ["r²SCAN relaxation in a fixed cell, 6 runs (10 atoms, 224 k-points): from 6 s (2 steps) to 17 s (5 steps) on 16 vCPUs, summing to 61 s.", "r²SCAN single point with band energies, 3 runs (10 atoms, 128 k-points): from 27 s (bands at 58 k-points) to 32 s (bands at 54 k-points) on 4 vCPUs (Intel Xeon), summing to 91 s.", "Together these used 22 vCPU-minutes."]}}